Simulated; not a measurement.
{"formula": "CaCo2P2", "space_group": "I4/mmm", "property": "phonon spectrum", "method": {"name": "harmonic phonons by finite displacements in r²SCAN", "program": "The DFT code for the forces and phonopy 4.13 for the interpolation, with our own scripts for the force constants and sums", "known_error": "In our tests on crystals that r²SCAN makes magnetic metals, the highest optical frequency at Γ, without any longitudinal shift, was typically 4% from the measured one and at worst 19% (12 crystals), but it gave a stable ferromagnet (hcp Co) a large imaginary mode in two programs."}, "notes": ["The force constants are from frozen waves at 10 distinct wavevectors, on a superlattice that is at least 10 Å across.", "The electrons are smeared by 0.15 eV, which weakens any anomaly that comes from the Fermi surface.", "The sums over the modes are given whether or not the crystal survives to each temperature, and leave out anharmonicity, thermal expansion, the electrons' part and the spins' part.", "The k-points can move a metal's low modes far: in our tests a denser mesh raised one by half in one metal, and made a large imaginary one real in another.", "The spectrum is that of this magnetic state, and weak moments that the real metal lacks could hide an instability.", "An instability that the Fermi surface causes between the calculated wavevectors could be missed, as could a weak one to a uniform strain.", "The Debye temperature is that of a Debye spectrum with the same mean frequency, and can lie far from the usual one, which rests on the sound waves.", "The dispersion's lines are in the reciprocal axes of the conventional cell, and run from Γ up to the wave that doubles the primitive cell. A point with * is interpolated, which is least sure for the lowest branches, and can make a real mode imaginary.", "Wavevectors q are in the reciprocal axes of the conventional cell.", "The remaining notes are on the crystal's structure and ground state.", "r²SCAN can give a metal moments that are too large, or that the real one lacks, and can choose the wrong order."], "values": {"has_imaginary_modes": false, "highest_frequency_cm-1": 400, "optical_frequencies_at_gamma_cm-1": [199, 206, 206, 209, 209, 239, 328, 335, 356, 356, 369, 369], "frequencies_at_zone_boundary_cm-1": {"q = (0, 0, 1)": [112, 112, 119, 178, 178, 203, 203, 210, 218, 340, 351, 353, 353, 367, 367], "q = (1/2, 0, 1/2)": [121, 149, 157, 161, 194, 206, 227, 232, 244, 316, 316, 357, 358, 361, 382], "q = (1/2, 1/2, 0)": [164, 183, 186, 188, 203, 206, 224, 225, 227, 310, 318, 356, 360, 382, 400]}, "dispersion_cm-1": {"(ζ, 0, 0)": {"ζ = 0": [0, 0, 0, 199, 206, 206, 209, 209, 239, 328, 335, 356, 356, 369, 369], "ζ = 1/4*": [86, 93, 136, 186, 198, 209, 214, 222, 231, 309, 325, 356, 361, 365, 376], "ζ = 1/2": [113, 152, 161, 166, 193, 205, 221, 239, 239, 309, 317, 357, 357, 361, 383], "ζ = 3/4*": [92, 129, 145, 184, 194, 202, 215, 221, 227, 325, 335, 356, 363, 363, 369], "ζ = 1": [112, 112, 119, 178, 178, 203, 203, 210, 218, 340, 351, 353, 353, 367, 367]}, "(ζ, ζ, 0)": {"ζ = 0": [0, 0, 0, 199, 206, 206, 209, 209, 239, 328, 335, 356, 356, 369, 369], "ζ = 1/8*": [67, 70, 98, 193, 204, 212, 213, 214, 232, 315, 329, 357, 361, 370, 371], "ζ = 1/4": [123, 131, 156, 183, 209, 214, 217, 221, 227, 298, 318, 357, 369, 371, 377], "ζ = 3/8*": [163, 163, 168, 188, 199, 220, 222, 225, 230, 300, 315, 357, 365, 378, 392], "ζ = 1/2": [164, 183, 186, 188, 203, 206, 224, 225, 227, 310, 318, 356, 360, 382, 400]}, "(0, 0, ζ)": {"ζ = 0": [0, 0, 0, 199, 206, 206, 209, 209, 239, 328, 335, 356, 356, 369, 369], "ζ = 1/4*": [38, 38, 40, 201, 202, 202, 209, 209, 237, 327, 338, 356, 356, 369, 369], "ζ = 1/2": [73, 73, 78, 194, 194, 204, 208, 208, 230, 332, 340, 355, 355, 368, 368], "ζ = 3/4*": [100, 100, 107, 184, 184, 204, 204, 208, 222, 339, 345, 353, 353, 367, 367], "ζ = 1": [112, 112, 119, 178, 178, 203, 203, 210, 218, 340, 351, 353, 353, 367, 367]}}, "density_of_states": {"bin_width_cm-1": 20, "percent_of_modes": [0, 0, 0, 1, 2, 3, 4, 6, 5, 10, 15, 14, 1, 0, 0, 9, 4, 9, 13, 4]}, "mean_frequency_cm-1": 252, "mean_frequency_by_element_cm-1": {"Ca": 208, "Co": 215, "P": 310}, "debye_temperature_of_the_mean_frequency_K": 483, "widest_gap_cm-1": 52, "branch_groups": [{"branches": 9, "range_cm-1": [0, 244], "kinetic_energy_percent": {"Co": 53, "Ca": 32, "P": 15}}, {"branches": 6, "range_cm-1": [296, 400], "kinetic_energy_percent": {"P": 77, "Co": 21}}], "zero_point_energy_meV_per_atom": 46.8, "vibrational_free_energy_meV_per_atom": {"50 K": 47, "100 K": 45, "200 K": 35, "298 K": 15, "600 K": -87, "1000 K": -279}, "vibrational_entropy_J_per_K_mol_atoms": {"50 K": 0.9, "100 K": 5.1, "200 K": 15.3, "298 K": 23.5, "600 K": 39.7, "1000 K": 52.2}, "isochoric_heat_capacity_J_per_K_mol_atoms": {"50 K": 2.7, "100 K": 10.2, "200 K": 18.9, "298 K": 21.9, "600 K": 24.1, "1000 K": 24.6}, "isochoric_specific_heat_at_298_K_J_per_g_K": 0.497, "mean_on_site_force_constant_N_per_m": {"Ca": 106, "Co": 181, "P": 189}, "rms_displacement_along_one_axis_at_298_K_Å": {"Ca": 0.075, "Co": 0.067, "P": 0.069}, "rms_displacement_along_one_axis_at_0_K_Å": {"Ca": 0.046, "Co": 0.039, "P": 0.045}, "rms_displacement_by_axis_at_298_K_Å": {"Ca": {"c": 0.074, "perpendicular to c": 0.075}, "Co": {"c": 0.074, "perpendicular to c": 0.063}, "P": {"c": 0.081, "perpendicular to c": 0.063}}}, "structure": {"cell": {"a": 3.84, "c": 9.527}, "sites": [["Ca", "2a", 0, 0, 0], ["Co", "4d", 0, 0.5, 0.25], ["P", "4e", 0, 0, 0.366]], "relaxed_in": "r²SCAN", "starting_structure": "a calculated one from the Materials Project"}, "ground_state": {"method": "r²SCAN", "program": "dft", "energy_above_hull_meV_per_atom": 0, "magnetic_order": "ferromagnetic"}, "notes_on_the_results": {"notes": ["The zone's boundary is listed only where a wave doubles the cell. The softest mode there has 74% of its kinetic energy on Co and 26% on P, and moves the atoms mostly perpendicular to c. Co moves furthest.", "The forces are those of its calculated ferromagnetic order at 0 K."]}, "run_times": {"this_property": ["r²SCAN single point (5 atoms, 2,048 k-points, spin-polarised): 23 s on 4 vCPUs (AMD EPYC).", "r²SCAN single point, 35 runs (spin-polarised): from 31 s (5 atoms, 2,048 k-points) to 3.7 min (20 atoms, 512 k-points) on 16 vCPUs, summing to 66 min.", "phonopy, phonon spectrum and thermal properties from given force constants (5 atoms): 2 s on 4 vCPUs (AMD EPYC).", "phonopy, phonon density of states from given force constants (5 atoms): 2 s on 4 vCPUs (AMD EPYC).", "phonopy, phonon dispersion from given force constants (5 atoms): 2 s on 4 vCPUs (AMD EPYC).", "Together these used 18 vCPU-hours."]}}